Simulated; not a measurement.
{"formula": "Tl3Bi2SbSe6", "space_group": "C2/m", "property": "electric field gradients and quadrupole couplings", "method": {"name": "r²SCAN+rVV10", "program": "dft", "known_error": "In our tests on 74 crystals, 83 quadrupole couplings of various elements lay typically 10% from the measured ones, and within 25% four times in five, though small ones can be far off."}, "notes": ["The gradients are for atoms at rest. Vzz is the tensor's principal value of largest size. A coupling is the size of eQVzz/h, for the isotope's tabulated quadrupole moment Q (Stone, IAEA, INDC(NDS)-0833, 2021, and for Bi arXiv:2503.19488). A site's number counts its element's sites in the structure's order. The gradients are calculated with harder PAW data than usual, which can change the gradients at elements other than Bi by about a tenth.", "Spin–orbit coupling is left out, which can move the gradients at and beside Tl, Bi and Sb. In our tests it moved some heavy elements' by next to nothing, and Bi's in Bi₂Se₃ by over half.", "The remaining notes are on the crystal's structure and ground state.", "The ground state's two gaps alone don't show whether spin–orbit coupling has inverted the bands.", "Without spin–orbit coupling, the gap in r²SCAN+rVV10 of a compound of Pb, Bi or Po can be far wider than the real one, as it is in PbTe and Bi₂Te₃."], "values": {"sites": {"Tl1": {"Vzz_1e21_V_per_m2": -6.3, "asymmetry": 0.07}, "Tl2": {"Vzz_1e21_V_per_m2": -6.24, "asymmetry": 0.04}, "Bi": {"Vzz_1e21_V_per_m2": -0.32, "asymmetry": 0.13, "Vzz_axis": "at 27° to its shortest bond (to Se)", "isotope": "209Bi", "quadrupole_coupling_size_MHz": 3.25, "highest_NQR_line_MHz": 0.541}, "Sb": {"Vzz_1e21_V_per_m2": -0.37, "asymmetry": 0.75, "isotope": "121Sb", "quadrupole_coupling_size_MHz": 4.84, "highest_NQR_line_MHz": 1.34}, "Se1": {"Vzz_1e21_V_per_m2": 2.08, "asymmetry": 0.2}, "Se2": {"Vzz_1e21_V_per_m2": 2.15, "asymmetry": 0.12}}}, "structure": {"cell": {"a": 7.31, "b": 12.656, "c": 7.915, "beta": 107.92}, "sites": [["Tl", "2a", 0, 0, 0], ["Tl", "4g", 0, 0.3308, 0], ["Bi", "4h", 0, 0.1664, 0.5], ["Sb", "2d", 0, 0.5, 0.5], ["Se", "4i", 0.2456, 0, 0.7187], ["Se", "8j", 0.2358, 0.3362, 0.7164]], "relaxed_in": "r²SCAN+rVV10", "starting_structure": "a calculated one from the Alexandria database"}, "ground_state": {"method": "r²SCAN+rVV10", "program": "dft", "energy_above_hull_meV_per_atom": 2, "magnetic_order": "none"}, "notes_on_the_results": {"notes": ["By Löwdin's projections, Bi's p orbital along the axis of Vzz holds 0.76 electrons, and the two across it 0.77 each on average. These counts move charge from anions to cations, so they compare only between sites with like neighbours, and to about 0.03 electron. In our tests an imbalance of under 0.2 electron followed the gradient poorly."]}, "run_times": {"this_property": ["r²SCAN+rVV10 single point with electric field gradients (12 atoms, 5×5×5 k-mesh, 800 eV cutoff): 26 s on 16 vCPUs (AMD EPYC).", "r²SCAN+rVV10 single point (12 atoms, 5×5×5 k-mesh): 10 s on 16 vCPUs (AMD EPYC).", "Together these used 9.6 vCPU-minutes."]}}